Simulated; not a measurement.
{"formula": "Ni14GeSb", "space_group": "P4/mmm", "property": "magnetic ground state among collinear orders", "method": {"name": "r²SCAN", "program": "dft", "known_error": "On metals of V to Ni other than oxides and halides in our tests, it told rightly whether a magnet has a net moment or is an antiferromagnet in 82 of 96, made strong magnets' net moments 14% too large on average, and gave moments to 13 of 22 that have no magnetic order. Its competing phases and elements may have used any of our builds. Put on one zero, their energies agreed within 0.13 meV per atom in nine of ten, but about one magnetic run in fifty ended in another state."}, "notes": ["The moments are spins alone, and a site's is that within a sphere whose radius is about 0.4 of its atom's shortest bond.", "A label such as Ni1 counts that element's sites, in the structure's order.", "The values with spin–orbit coupling rest on a further run, with no atom moved and the spins started along c. All the others leave it out.", "Plain r²SCAN's moments in the antiferromagnetic metals that we tested were about right where the measured ones are large, but 1 to 2 μB too high where those are about 2 μB or less. Plain r²SCAN also gives moments, small or large, to many metals that have no magnetic order."], "caution": "Some of these results are doubtful; see the notes after them.", "structure": {"cell": {"a": 5.045, "c": 7.053}, "sites": [["Ni", "1a", 0, 0, 0], ["Ni", "1c", 0.5, 0.5, 0], ["Ni", "2e", 0, 0.5, 0.5], ["Ni", "2f", 0, 0.5, 0], ["Ni", "8r", 0.2459, 0.2459, 0.2387], ["Ge", "1b", 0, 0, 0.5], ["Sb", "1d", 0.5, 0.5, 0.5]], "relaxed_in": "r²SCAN", "starting_structure": "a calculated one from the Alexandria database"}, "values": {"magnetic_order": "antiferromagnetic", "kind_of_order_is_decided_in_this_method": false, "net_moment_μB_per_formula_unit": 0.0, "site_moments_μB": {"Ni1": [0.92, -0.92], "Ni2": [0.96, -0.96], "Ni4": [0.86, -0.86], "Ni5": [0.57, -0.57]}, "with_spin_orbit": {"sizes_of_spin_moments_μB": {"Ni": {"from": 0.0, "to": 0.95}}}, "without_it_on_the_same_k_points": {"sizes_of_spin_moments_μB": {"Ni": {"from": 0.0, "to": 0.95}}}, "list_of_orders": [{"order": "the ground state's order (spins opposed in none of the Ni1–Ni5 pairs at 2.43 Å, none of the Ni1–Ni4 pairs at 2.52 Å, none of the Ni5–Ni5 pairs at 3.63 Å and all at 3.67 Å)", "energy_meV_per_magnetic_atom": -0.1}, {"order": "parallel spins", "energy_meV_per_magnetic_atom": 0}, {"order": "spins opposed in half of the Ni1–Ni5 pairs at 2.43 Å, half of the Ni1–Ni4 pairs at 2.52 Å, none of the Ni5–Ni5 pairs at 3.63 Å and all at 3.67 Å (0.2 to 0.7 μB on Ni)", "energy_meV_per_magnetic_atom": 45}]}, "ground_state": {"method": "r²SCAN", "program": "dft", "energy_above_hull_meV_per_atom": 53}, "notes_on_the_results": {"notes": ["By their coarse meshes of k-points, the list's energies can be several meV off.", "The magnetic order is undecided, since the lowest states are too close to rank with confidence. One of them has a net moment of 7.4 μB per formula unit, and the values are for another. Spins are parallel out to 3.63 Å, and opposed in all of the Ni5–Ni5 pairs at 3.69 Å and in none at 4.18 Å. The spins form (001) layers 1.7 to 3.7 Å apart, three up and three down.", "This is the lowest state found from 64 collinear starts. The list's distances and energies, per magnetic atom, are from rougher runs with fewer k-points, on the structure relaxed from parallel spins. With the two compared states relaxed and with the full k-points, this state lies 0.7 meV per magnetic atom below parallel spins. The list leaves out further states, from +46 up. The atoms that count as magnetic here are 6/7 of the Ni."]}}